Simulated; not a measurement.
{"formula": "Sr4LaO(BO3)3", "space_group": "Cm", "property": "effective masses", "method": {"name": "r²SCAN without spin–orbit coupling or phonons, as the bare bands' conductivity masses, averaged over each edge's carriers at 300 K", "program": "The DFT code and BoltzTraP2 26.3.1", "known_error": "We have no test on bands as narrow as its holes', whose masses depend strongly on the functional, and whose real carriers often hop as small polarons, while in our tests the electrons' masses of 12 semiconductors were 8% off HSE06's."}, "notes": ["A carrier's mass is the harmonic mean over directions.", "The distance to the next band is the least at one k-point, among the states within 0.1 eV of the edge.", "The remaining notes are on the crystal's structure and ground state.", "The gap in r²SCAN is typically 20 to 30% too narrow, by our tests."], "values": {"electron_mass_mₑ": 0.61, "electron_masses_by_direction_mₑ": {"at 5° from c": 0.47, "along b": 0.65, "at 5° from the normal to the bc plane": 0.8}, "electron_density_of_states_mass_mₑ": 0.6, "effective_density_of_conduction_states_at_300_K_per_cm3": 1.2e+19, "conduction_bottom_at": "Γ", "distance_to_the_next_conduction_band_eV": 0.78, "hole_mass_mₑ": 5.1, "hole_masses_by_direction_mₑ": {"along b": 3.5, "at 26° from the normal to the bc plane": 3.9, "at 26° from c": 19}, "hole_density_of_states_mass_mₑ": 5.7, "effective_density_of_valence_states_at_300_K_per_cm3": 3.4e+20, "valence_top_at": "Γ", "distance_to_the_next_valence_band_eV": 0.07}, "structure": {"cell": {"a": 8.447, "b": 16.645, "c": 3.819, "beta": 101.97}, "sites": [["Sr", "4b", 0, 0.1126, 0], ["Sr", "4b", 0.117, 0.3171, 0.3282], ["La", "2a", 0.3605, 0, 0.6739], ["B", "2a", 0.7344, 0, 0.3733], ["B", "4b", 0.3092, 0.1928, 0.7549], ["O", "2a", 0.1956, 0, 0.0952], ["O", "2a", 0.5665, 0, 0.2866], ["O", "4b", 0.1587, 0.1699, 0.5666], ["O", "4b", 0.3182, 0.4281, 0.417], ["O", "4b", 0.3275, 0.264, 0.9432], ["O", "4b", 0.4427, 0.1442, 0.7507]], "relaxed_in": "r²SCAN", "starting_structure": "a calculated one from the Open Quantum Materials Database"}, "ground_state": {"method": "r²SCAN", "program": "dft", "energy_above_hull_meV_per_atom": 9, "magnetic_order": "none"}, "run_times": {"this_property": ["r²SCAN single point with band energies, 5 runs (18 atoms, 45 k-points): from 8 s (bands at 76 k-points) to 28 s (bands at 320 k-points) on 16 vCPUs (AMD EPYC), summing to 95 s.", "BoltzTraP2, band interpolation and Boltzmann transport (18 atoms, 5 bands, 494 irreducible k-points): 6 s on 4 vCPUs (AMD EPYC).", "Together these used 26 vCPU-minutes."]}}